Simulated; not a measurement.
{"formula": "CaMg(PO4)F", "space_group": "C2/c", "property": "refractive index and optical absorption", "method": {"name": "r²SCAN by independent particles, moved to HSE06's gap, without excitons, local fields, phonons or spin–orbit coupling", "program": "dft", "known_error": "In our tests on 54 crystals with direct gaps over 1.2 eV, it missed the refractive index measured below the gap by 3% on average, while Abbe numbers were about a quarter too high, and absorption near the edge was often only half the measured."}, "notes": ["The onsets share the error of HSE06's gap. In our tests on 19 crystals other than halides to which it gave over 6 eV, HSE06 missed the measured gap, mostly an edge of absorption, by 0.65 eV on average, and was usually too narrow.", "The remaining notes are on the crystal's structure and ground state.", "The gap in r²SCAN is typically 20 to 30% too narrow, by our tests."], "values": {"refractive_index_at_long_wavelengths": 1.61, "electronic_permittivity": 2.58, "refractive_index_at_589_nm": 1.62, "refractive_index_at_589_nm_by_polarisation": {"along a": 1.61, "perpendicular to the ab plane": 1.61, "along b": 1.63}, "birefringence_at_long_wavelengths": 0.026, "birefringence_at_589_nm": 0.027, "abbe_number": 82, "onset_of_direct_absorption_at_1_per_μm_eV": 8.39, "onset_above_band_gap_eV": 0.7, "onset_of_direct_absorption_at_10_per_μm_eV": 8.97, "direct_absorption_at_589_nm_per_μm": 0, "efficiency_of_an_ideal_solar_cell_0.5_μm_thick_by_direct_absorption_percent": 0.0}, "measured": ["Measured: refractive index 1.594 (isokite, at 589 nm, monoclinic)."], "structure": {"cell": {"a": 6.517, "b": 8.733, "c": 6.918, "beta": 112.48}, "sites": [["Ca", "4e", 0, 0.337, 0.25], ["Mg", "4a", 0, 0, 0], ["P", "4e", 0, 0.679, 0.25], ["O", "8f", 0.1083, 0.2197, 0.6312], ["O", "8f", 0.1707, 0.4279, 0.9097], ["F", "4e", 0, 0.0838, 0.25]], "relaxed_in": "r²SCAN", "starting_structure": "a calculated one from the Materials Project"}, "ground_state": {"method": "r²SCAN", "program": "dft", "energy_above_hull_meV_per_atom": 0, "magnetic_order": "none"}, "notes_on_the_results": {"notes": ["Every transition is moved up by 1.10 eV, which makes the least direct gap 7.69 eV, as in HSE06. That is also its band gap.", "The transition across r²SCAN's least direct gap, at Γ, is forbidden or nearly so: its Kane energy 2|p|²/m is under 0.01 eV. The first transition at that point whose mean Kane energy is 1 eV or more lies 1.15 eV higher.", "Direct absorption that is under 1 per μm, but can still matter in a thick piece, begins at the least direct gap of 7.69 eV.", "Some polarisation reaches 1 per μm at 8.31 eV, and at 8.55 eV all of them do, a spread of 0.24 eV. The first polarisation lies at 52° from c and the last along b, 90° apart.", "Up to 15 eV, the mean ε₂, smoothed, has peaks of 2.7 at 10.4 eV and 3.1 at 12.7 eV."]}, "run_times": {"this_property": ["HSE06 single point with band energies (16 atoms, 30 k-points, bands at 4 k-points): 16 s on 16 vCPUs (AMD EPYC).", "r²SCAN single point with independent-particle optics, 2 runs (16 atoms, 100 k-points): 13 s (1 k-point for the optics, 43 empty bands) and 2.7 min (58 empty bands) on 4 vCPUs (AMD EPYC).", "Together these used 16 vCPU-minutes."]}}